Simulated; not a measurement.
{"material": "Ta₃Au on AlN(10-10)", "family": "contacts to nitride semiconductors", "design": {"semiconductor": "AlN", "face": "(10-10)", "contact": "Ta3Au"}, "name": "Ta₃Au on AlN(10-10)", "semiconductor": "AlN", "semiconductor_face": "(10-10)", "contact": "Ta3Au", "contact_structure": "relaxed from COD 1510309", "contact_space_group": "Pm-3n", "spin": "none, so any magnetic order is left out", "terminating_element": null, "segregated_element": null, "method": "Periodic cells of alternating semiconductor and contact, each with two interfaces and its own orientation of the contact, which takes the strain. The learned potential PET-MAD chose each cell's endings and arrangement. Our DFT code then relaxed all but the semiconductor's middle in r²SCAN (PAW, 480 eV). A barrier joins r²SCAN's Fermi level to the bulk's HSE06 band edges through the electrostatic potential in that middle, with spin–orbit coupling in the valence edge. It and the interface energy are means of the cell's two interfaces. The interface energy is against the bulk semiconductor and the strained contact, whose strain energy is the learned potential's, at the chemical potentials given, which are in the middle of any range that is left free, and against the pure element for any added atoms. That with no reservoir has each cell at the potentials that favour it least, of those that the two crystals allow. A relaxation has settled once its forces are under 0.12 eV/Å and the next step promises under 0.03 eV, or once they are under 0.35 eV/Å and two steps have gained under 0.03 eV.", "check_against_measurements": {"summary": "This method failed its comparison with measurements on such contacts. Against published electron barriers of 13 contacts on GaN and AlN, it was 1.16 eV off (root mean square), though studies of n-type and p-type layers differ by more than that among themselves. Within one study, the difference between two contacts was 1.00 eV off, which is worse than the 0.42 eV of predicting none. AlGaN₂, BN, most compounds and interface energies are unchecked. That comparison came before the search was made to favour stoichiometric faces, and a rerun of most of its cases was still worse than predicting none. The calculated gaps of GaN and AlN are 3.15 and 5.61 eV, against a measured 3.43 (Liu et al., MRS Proceedings) and 6.02 (Physical Review B 82, 075208, 2010). So these values are this method's, and aren't known to be a real contact's.", "properties": {}}, "notes": ["with one cell, the barrier is that of the arrangement found, and another search could give a different one", "every interface is clean and at 0 K; the search lets the outer 3 to 4 Å of each crystal mix, which for a reactive metal can take up most or all of the contact, as that may be only 11 Å thick", "the search is short and can miss the lowest arrangement, and the barriers have no image lowering or band bending", "the k-mesh is shifted to leave out the zone's centre, so states at a band's very edge aren't sampled; a negative barrier means that the Fermi level lies in the band, and its size is rough", "VASP supplied the band edges' small steps from the k-mesh to the true extrema, and the spin–orbit shift", "in choosing the cells, any more or less N than a stoichiometric face has was priced at whichever end of the semiconductor's range of chemical potentials favours it least"], "electron_barrier_eV": 2.75, "hole_barrier_eV": 2.85, "hse06_band_gap_eV": 5.61, "interface_energy_J_per_m2": 2.2, "interface_energy_with_no_reservoir_J_per_m2": 2.2, "values_are": "means over the cells", "cells_without_a_result": 0, "barrier_standard_error_eV": 0.27, "barrier_standard_error_is": "from the 0.27 eV by which such a contact's cells usually scatter", "chemical_potentials_against_the_elements_eV": {"Al": -1.63, "N": -1.63, "Ta": -0.04, "Au": -0.12}, "cells": [{"contact_face": "(210)", "contact_strains_percent": [6.7, -4.5], "area_angstrom2": 61.8, "formula": "Al72Au10N72Ta30", "electron_barrier_eV": 2.75, "hole_barrier_eV": 2.85, "interface_energy_J_per_m2": 2.2, "k_mesh": [6, 2, 1], "largest_force_eV_per_angstrom": 0.079, "relaxation_settled": true, "thickest_mixed_layer_angstrom": 0.0, "contact_atoms": 40, "contact_atoms_over_3.6_angstrom_from_the_semiconductors": 24, "structure_from_the_learned_potential": {"lattice_angstrom": [[0.0, 4.974, 0.0], [-12.424, 0.0, 0.0], [0.467, -0.334, 36.537]], "species": ["Ta", "Ta", "Ta", "Ta", "Au", "Ta", "Ta", "Ta", "Au", "Ta", "Ta", "Au", "Ta", "Al", "Al", "N", "N", "Al", "N", "Al", "N", "N", "Al", "N", "Al", "Al", "N", "Al", "N", "Al", "N", "Al", "N", "N", "Al", "Al", "N", "N", "N", "N", "Al", "Al", "N", "Al", "Al", "Al", "N", "Al", "N", "Al", "N", "Al", "N", "Al", "N", "Al", "N", "Al", "N", "Al", "N", "Al", "N", "Al", "N", "Al", "N", "Al", "N", "Al", "N", "Al", "N", "Al", "N", "Al", "N", "Al", "N", "Al", "N", "Al", "N", "Al", "N", "Al", "N", "Al", "N", "Al", "N", "Al", "N", "Al", "N", "Al", "N", "Al", "N", "Al", "N", "Al", "N", "Al", "N", "Al", "N", "Al", "N", "Al", "N", "Al", "N", "Al", "N", "Al", "N", "Al", "N", "Al", "N", "Al", "N", "Al", "N", "Al", "Al", "Al", "Al", "N", "N", "N", "N", "N", "N", "Al", "Al", "N", "N", "Al", "Al", "Al", "Al", "N", "N", "Al", "Al", "N", "N", "N", "N", "N", "Al", "Al", "Al", "N", "Al", "Au", "Ta", "Ta", "Ta", "Ta", "Ta", "Au", "Ta", "Ta", "Au", "Ta", "Ta", "Ta", "Ta", "Au", "Ta", "Ta", "Au", "Ta", "Ta", "Ta", "Ta", "Au", "Ta", "Ta", "Au", "Ta"], "cartesian_positions_angstrom": [[-1.583, 4.158, -15.718], [-1.615, 1.685, -15.73], [-11.238, 2.92, -15.639], [-4.734, 2.895, -15.66], [-7.823, 2.884, -15.434], [-6.495, 0.39, -14.966], [-11.206, 0.425, -14.052], [-4.227, 0.439, -13.933], [-3.014, 2.904, -13.369], [-9.68, 2.905, -13.331], [-5.991, 2.899, -13.278], [-1.501, 0.459, -13.218], [-0.074, 2.912, -13.128], [-6.157, 0.084, -11.368], [-9.409, 0.076, -11.367], [-9.336, 3.099, -11.314], [-6.2, 3.111, -11.276], [-12.431, 5.014, -11.126], [-0.032, 3.105, -11.109], [-3.047, 4.957, -11.093], [-3.083, 3.126, -11.017], [-7.778, 0.612, -10.494], [-7.776, 2.513, -10.402], [-4.663, 0.618, -10.351], [-10.867, 2.499, -10.314], [-4.645, 2.507, -10.304], [-10.859, 0.612, -10.297], [-1.567, 2.492, -10.205], [-1.529, 0.618, -10.196], [-7.769, 4.988, -8.599], [-7.773, 3.083, -8.614], [-4.672, 4.979, -8.514], [-10.859, 3.084, -8.535], [-4.68, 3.084, -8.521], [-10.859, 4.979, -8.491], [-1.546, 4.97, -8.422], [-1.545, 3.085, -8.442], [-6.239, 0.6, -7.667], [-9.292, 0.6, -7.655], [-3.129, 0.6, -7.612], [-6.234, 2.501, -7.639], [-9.303, 2.499, -7.638], [-12.399, 0.599, -7.596], [-3.124, 2.498, -7.595], [-12.405, 2.494, -7.589], [-6.218, 0.017, -5.838], [-6.219, 3.087, -5.852], [-3.112, 0.012, -5.809], [-3.111, 3.091, -5.822], [0.006, 0.01, -5.802], [0.007, 3.091, -5.82], [-9.31, 0.017, -5.833], [-9.314, 3.088, -5.853], [-7.765, 2.501, -4.931], [-7.765, 0.602, -4.931], [-4.659, 2.501, -4.931], [-4.659, 0.602, -4.931], [-1.553, 2.501, -4.931], [-1.553, 0.602, -4.931], [-10.871, 2.501, -4.931], [-10.871, 0.602, -4.931], [-4.659, 0.014, -3.138], [-4.659, 3.089, -3.138], [-1.553, 0.014, -3.138], [-1.553, 3.089, -3.138], [-10.871, 0.014, -3.138], [-10.871, 3.089, -3.138], [-7.765, 0.014, -3.138], [-7.765, 3.089, -3.138], [-6.212, 2.501, -2.242], [-6.212, 0.602, -2.242], [-3.106, 2.501, -2.242], [-3.106, 0.602, -2.242], [0.0, 2.501, -2.242], [0.0, 0.602, -2.242], [-9.318, 2.501, -2.242], [-9.318, 0.602, -2.242], [-3.106, 0.014, -0.448], [-3.106, 3.089, -0.448], [0.0, 0.014, -0.448], [0.0, 3.089, -0.448], [-9.318, 0.014, -0.448], [-9.318, 3.089, -0.448], [-6.212, 0.014, -0.448], [-6.212, 3.089, -0.448], [-4.659, 2.501, 0.448], [-4.659, 0.602, 0.448], [-1.553, 2.501, 0.448], [-1.553, 0.602, 0.448], [-10.871, 2.501, 0.448], [-10.871, 0.602, 0.448], [-7.765, 2.501, 0.448], [-7.765, 0.602, 0.448], [-1.553, 0.014, 2.242], [-1.553, 3.089, 2.242], [-10.871, 0.014, 2.242], [-10.871, 3.089, 2.242], [-7.765, 0.014, 2.242], [-7.765, 3.089, 2.242], [-4.659, 0.014, 2.242], [-4.659, 3.089, 2.242], [-3.106, 2.501, 3.138], [-3.106, 0.602, 3.138], [0.0, 2.501, 3.138], [0.0, 0.602, 3.138], [-9.318, 2.501, 3.138], [-9.318, 0.602, 3.138], [-6.212, 2.501, 3.138], [-6.212, 0.602, 3.138], [0.0, 0.014, 4.931], [0.0, 3.089, 4.931], [-9.318, 0.014, 4.931], [-9.318, 3.089, 4.931], [-6.212, 0.014, 4.931], [-6.212, 3.089, 4.931], [-3.106, 0.014, 4.931], [-3.106, 3.089, 4.931], [-1.55, 2.502, 5.826], [-1.55, 0.602, 5.841], [-10.871, 2.501, 5.83], [-10.873, 0.6, 5.842], [-7.769, 2.503, 5.827], [-7.769, 0.604, 5.835], [-4.657, 2.5, 5.81], [-4.656, 0.607, 5.816], [-4.653, 4.986, 7.584], [-1.542, 4.986, 7.622], [-7.779, 4.992, 7.618], [-10.87, 4.982, 7.626], [-4.648, 3.094, 7.608], [-1.541, 3.087, 7.641], [-10.875, 3.083, 7.644], [-7.778, 3.091, 7.639], [-6.197, 0.611, 8.47], [-3.11, 0.603, 8.506], [-6.202, 2.502, 8.479], [-3.106, 2.498, 8.496], [-9.335, 0.596, 8.549], [-12.415, 0.592, 8.561], [-12.418, 2.491, 8.537], [-9.328, 2.495, 8.54], [-6.203, 5.012, 10.235], [-3.131, 4.987, 10.269], [-6.175, 3.116, 10.283], [-3.115, 3.106, 10.315], [-12.41, 4.979, 10.34], [-9.311, 4.986, 10.342], [-12.417, 3.085, 10.379], [-9.345, 3.093, 10.372], [-7.741, 0.688, 11.048], [-1.583, 0.632, 11.135], [-4.662, 0.631, 11.179], [-7.741, 2.534, 11.202], [-4.66, 2.555, 11.249], [-1.58, 2.576, 11.265], [-10.863, 0.572, 11.312], [-10.87, 2.518, 11.348], [-7.198, 4.587, 12.891], [-1.71, 0.479, 13.11], [-4.538, 0.458, 13.203], [-11.147, 0.297, 13.308], [-3.266, 3.038, 14.016], [-0.189, 2.756, 13.959], [-9.749, 2.761, 13.975], [-6.336, 2.398, 14.134], [-8.732, 0.245, 14.882], [-0.648, 0.118, 15.493], [-6.128, -0.043, 15.759], [-1.618, 2.581, 16.245], [-10.833, 1.401, 16.391], [-10.796, 3.88, 16.505], [-4.767, 2.47, 16.487], [-7.848, 2.573, 16.345], [-3.439, 0.022, 16.537], [-8.454, 0.102, 17.729], [-1.192, 0.084, 18.146], [-9.15, 2.578, 18.726], [-6.091, 1.304, 18.743], [-6.066, 3.787, 18.682], [-12.261, 2.579, 18.528], [-2.841, 2.557, 18.585], [-11.014, 0.101, 19.339], [-3.641, 0.065, 19.672], [-8.636, 0.072, 20.65]]}, "structure_relaxed_in_r2scan": {"lattice_angstrom": [[0.0, 4.974, 0.0], [-12.424, 0.0, 0.0], [0.522, -0.406, 36.549]], "species": ["Ta", "Ta", "Ta", "Ta", "Au", "Ta", "Ta", "Ta", "Au", "Ta", "Ta", "Au", "Ta", "Al", "Al", "N", "N", "Al", "N", "Al", "N", "N", "Al", "N", "Al", "Al", "N", "Al", "N", "Al", "N", "Al", "N", "N", "Al", "Al", "N", "N", "N", "N", "Al", "Al", "N", "Al", "Al", "Al", "N", "Al", "N", "Al", "N", "Al", "N", "Al", "N", "Al", "N", "Al", "N", "Al", "N", "Al", "N", "Al", "N", "Al", "N", "Al", "N", "Al", "N", "Al", "N", "Al", "N", "Al", "N", "Al", "N", "Al", "N", "Al", "N", "Al", "N", "Al", "N", "Al", "N", "Al", "N", "Al", "N", "Al", "N", "Al", "N", "Al", "N", "Al", "N", "Al", "N", "Al", "N", "Al", "N", "Al", "N", "Al", "N", "Al", "N", "Al", "N", "Al", "N", "Al", "N", "Al", "N", "Al", "N", "Al", "N", "Al", "Al", "Al", "Al", "N", "N", "N", "N", "N", "N", "Al", "Al", "N", "N", "Al", "Al", "Al", "Al", "N", "N", "Al", "Al", "N", "N", "N", "N", "N", "Al", "Al", "Al", "N", "Al", "Au", "Ta", "Ta", "Ta", "Ta", "Ta", "Au", "Ta", "Ta", "Au", "Ta", "Ta", "Ta", "Ta", "Au", "Ta", "Ta", "Au", "Ta", "Ta", "Ta", "Ta", "Au", "Ta", "Ta", "Au", "Ta"], "cartesian_positions_angstrom": [[-1.608, 4.192, -15.668], [-1.673, 1.731, -15.693], [-11.214, 2.959, -15.664], [-4.714, 2.965, -15.596], [-7.75, 2.91, -15.563], [-6.646, 0.39, -14.626], [-11.111, 0.446, -14.047], [-4.096, 0.469, -14.06], [-2.99, 2.924, -13.282], [-9.605, 2.92, -13.304], [-6.023, 2.874, -13.24], [-1.438, 0.501, -13.181], [-0.023, 2.946, -13.136], [-6.212, 0.108, -11.407], [-9.413, 0.11, -11.396], [-9.324, 3.114, -11.306], [-6.188, 3.122, -11.246], [-12.411, 5.035, -11.119], [-0.011, 3.126, -11.097], [-3.05, 4.983, -11.118], [-3.085, 3.146, -11.001], [-7.796, 0.618, -10.451], [-7.768, 2.511, -10.402], [-4.684, 0.625, -10.361], [-10.855, 2.506, -10.316], [-4.646, 2.51, -10.31], [-10.848, 0.626, -10.269], [-1.558, 2.507, -10.224], [-1.528, 0.634, -10.183], [-7.774, 4.994, -8.611], [-7.772, 3.088, -8.597], [-4.677, 4.986, -8.545], [-10.855, 3.091, -8.52], [-4.678, 3.09, -8.512], [-10.853, 4.986, -8.496], [-1.547, 4.98, -8.434], [-1.541, 3.094, -8.438], [-6.237, 0.602, -7.663], [-9.29, 0.604, -7.638], [-3.134, 0.603, -7.612], [-6.232, 2.504, -7.646], [-9.301, 2.502, -7.64], [-12.398, 0.602, -7.588], [-3.122, 2.503, -7.607], [-12.403, 2.498, -7.597], [-6.218, 0.018, -5.85], [-6.219, 3.087, -5.844], [-3.114, 0.012, -5.821], [-3.11, 3.09, -5.816], [0.006, 0.011, -5.808], [0.007, 3.091, -5.811], [-9.31, 0.017, -5.838], [-9.313, 3.088, -5.841], [-7.765, 2.501, -4.931], [-7.765, 0.602, -4.931], [-4.659, 2.501, -4.931], [-4.659, 0.602, -4.931], [-1.553, 2.501, -4.931], [-1.553, 0.602, -4.931], [-10.871, 2.501, -4.931], [-10.871, 0.602, -4.931], [-4.659, 0.014, -3.138], [-4.659, 3.089, -3.138], [-1.553, 0.014, -3.138], [-1.553, 3.089, -3.138], [-10.871, 0.014, -3.138], [-10.871, 3.089, -3.138], [-7.765, 0.014, -3.138], [-7.765, 3.089, -3.138], [-6.212, 2.501, -2.242], [-6.212, 0.602, -2.242], [-3.106, 2.501, -2.242], [-3.106, 0.602, -2.242], [0.0, 2.501, -2.242], [0.0, 0.602, -2.242], [-9.318, 2.501, -2.242], [-9.318, 0.602, -2.242], [-3.106, 0.014, -0.448], [-3.106, 3.089, -0.448], [0.0, 0.014, -0.448], [0.0, 3.089, -0.448], [-9.318, 0.014, -0.448], [-9.318, 3.089, -0.448], [-6.212, 0.014, -0.448], [-6.212, 3.089, -0.448], [-4.659, 2.501, 0.448], [-4.659, 0.602, 0.448], [-1.553, 2.501, 0.448], [-1.553, 0.602, 0.448], [-10.871, 2.501, 0.448], [-10.871, 0.602, 0.448], [-7.765, 2.501, 0.448], [-7.765, 0.602, 0.448], [-1.553, 0.014, 2.242], [-1.553, 3.089, 2.242], [-10.871, 0.014, 2.242], [-10.871, 3.089, 2.242], [-7.765, 0.014, 2.242], [-7.765, 3.089, 2.242], [-4.659, 0.014, 2.242], [-4.659, 3.089, 2.242], [-3.106, 2.501, 3.138], [-3.106, 0.602, 3.138], [0.0, 2.501, 3.138], [0.0, 0.602, 3.138], [-9.318, 2.501, 3.138], [-9.318, 0.602, 3.138], [-6.212, 2.501, 3.138], [-6.212, 0.602, 3.138], [0.0, 0.014, 4.931], [0.0, 3.089, 4.931], [-9.318, 0.014, 4.931], [-9.318, 3.089, 4.931], [-6.212, 0.014, 4.931], [-6.212, 3.089, 4.931], [-3.106, 0.014, 4.931], [-3.106, 3.089, 4.931], [-1.551, 2.502, 5.83], [-1.551, 0.602, 5.83], [-10.87, 2.501, 5.837], [-10.872, 0.6, 5.832], [-7.769, 2.504, 5.839], [-7.768, 0.603, 5.832], [-4.658, 2.501, 5.82], [-4.657, 0.606, 5.811], [-4.655, 4.99, 7.593], [-1.545, 4.987, 7.622], [-7.778, 4.994, 7.632], [-10.869, 4.983, 7.626], [-4.652, 3.095, 7.608], [-1.544, 3.088, 7.628], [-10.873, 3.085, 7.636], [-7.778, 3.091, 7.642], [-6.196, 0.615, 8.474], [-3.109, 0.609, 8.493], [-6.203, 2.508, 8.507], [-3.104, 2.504, 8.509], [-9.337, 0.598, 8.541], [-12.417, 0.596, 8.532], [-12.42, 2.494, 8.54], [-9.332, 2.498, 8.559], [-6.202, 5.022, 10.259], [-3.134, 4.996, 10.269], [-6.18, 3.125, 10.293], [-3.102, 3.119, 10.295], [-12.411, 4.977, 10.318], [-9.315, 4.988, 10.353], [-12.418, 3.092, 10.338], [-9.352, 3.095, 10.369], [-7.748, 0.686, 11.054], [-1.576, 0.641, 11.111], [-4.653, 0.648, 11.174], [-7.754, 2.531, 11.22], [-4.639, 2.582, 11.272], [-1.567, 2.602, 11.283], [-10.88, 0.577, 11.279], [-10.894, 2.535, 11.371], [-7.186, 4.56, 12.889], [-1.672, 0.456, 13.074], [-4.512, 0.447, 13.217], [-11.179, 0.273, 13.261], [-3.23, 3.056, 14.032], [-0.184, 2.71, 14.003], [-9.73, 2.76, 13.949], [-6.245, 2.393, 14.141], [-8.738, 0.235, 14.871], [-0.71, 0.032, 15.494], [-6.06, -0.066, 15.717], [-1.627, 2.522, 16.297], [-10.893, 1.358, 16.354], [-10.769, 3.836, 16.491], [-4.765, 2.42, 16.517], [-7.843, 2.545, 16.312], [-3.464, -0.039, 16.632], [-8.367, 0.082, 17.672], [-1.175, 0.049, 18.207], [-9.175, 2.547, 18.667], [-6.036, 1.264, 18.764], [-6.028, 3.748, 18.651], [-12.244, 2.54, 18.568], [-2.811, 2.53, 18.647], [-10.898, 0.07, 19.319], [-3.694, 0.039, 19.693], [-8.539, 0.029, 20.598]]}}], "run_times": ["structure search with the learned potential PET-MAD (184 atoms): 924 s on 16 vCPUs (AMD EPYC).", "r²SCAN relaxation in our DFT code (184 atoms): 623 s on 16 vCPUs (Intel Xeon).", "r²SCAN single point in our DFT code (184 atoms): 447 s on 16 vCPUs (AMD EPYC)."]}